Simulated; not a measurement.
{"formula": "Sc4Ir3In", "space_group": "P4/mmm", "property": "plasma frequency and Fermi velocity", "method": {"name": "r²SCAN", "program": "The DFT code and BoltzTraP2 26.3.1", "known_error": "In our tests on 28 metals, its plasma frequencies missed the measured ones by 13% in the median and were mostly too high, most of all in the magnets Fe and FeSn, at 1.7 and 2.6 times the measured."}, "notes": ["BoltzTraP2 interpolated the bands from 904 irreducible k-points. The sums over the Fermi surface are at 300 K, without spin–orbit coupling. The plasma frequency is Drude's, unscreened. All electrons are taken to have one mean free path λ, which isn't calculated. Correlations that make electrons heavier are left out.", "These are the figures of the magnetic order that is given, and can change much with that order."], "caution": "The crystal's structure or ground state is in some doubt; see the notes after the results.", "values": {"plasma_frequency_eV": 4.33, "rms_fermi_velocity_1e5_m_per_s": 5.25, "resistivity_times_mean_free_path_1e-16_ohm_m2": 14.8, "lowest_plasma_frequency_eV": 3.71, "highest_plasma_frequency_eV": 5.35, "resistivity_times_mean_free_path_along_best_axis_1e-16_ohm_m2": 10.9, "resistivity_times_mean_free_path_along_worst_axis_1e-16_ohm_m2": 17.9, "spin_polarisation_of_current_percent": 16}, "structure": {"cell": {"a": 4.579, "c": 6.793}, "sites": [["Sc", "4i", 0, 0.5, 0.2362], ["Ir", "1a", 0, 0, 0], ["Ir", "1b", 0, 0, 0.5], ["Ir", "1c", 0.5, 0.5, 0], ["In", "1d", 0.5, 0.5, 0.5]], "relaxed_in": "r²SCAN", "starting_structure": "a calculated one from the Alexandria database"}, "ground_state": {"method": "r²SCAN", "program": "dft", "energy_above_hull_meV_per_atom": 78, "magnetic_order": "ferromagnetic", "kind_of_order_is_decided_in_this_method": false}, "notes_on_the_results": {"notes": ["The plasma frequency is 3.71 eV in the ab plane and 5.35 along c, with a root mean square of 4.33.", "The resistivity times λ is 17.9 × 10⁻¹⁶ Ω m² in the ab plane and 10.9 along c, with a harmonic mean of 14.8.", "The mean plasma frequency is 3.30 eV for the majority spin and 2.81 eV for the minority spin, which add in squares. In these sums the two spins have 0.28 and 0.18 states per eV and atom, with root-mean-square velocities of 5.10 and 5.48 × 10⁵ m/s. With one relaxation time, the current's spin polarisation is 16%, in favour of the majority spin.", "The remaining notes are on the crystal's structure and ground state.", "The magnetic order is undecided, since the lowest states are too close to rank with confidence. DFT often gives a metal weak moments that the real one lacks, so this one's may not be real."]}, "run_times": {"this_property": ["r²SCAN single point with band energies, 8 runs (8 atoms, 648 k-points, spin-polarised): from 13 s (bands at 60 k-points) to 22 s (bands at 320 k-points) on 16 vCPUs (AMD EPYC), summing to 2.4 min.", "BoltzTraP2, band interpolation and Boltzmann transport, 4 runs (8 atoms): from 8 s (14 bands, 60 irreducible k-points) to 18 s (18 bands, 904 irreducible k-points) on 4 vCPUs (AMD EPYC), summing to 46 s.", "Together these used 41 vCPU-minutes."]}}